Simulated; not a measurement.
{"layers_of": "CH3C", "formula": "C2H3", "series": "Only the coverage changes.", "face": "Pt(111)", "about": "Part of a network of reactions for the thermal atomic layer deposition of Pt on itself. The slab was cut from the crystal at rev-vdW-DF2's lattice (a = 3.954 Å), and is 6.8 Å thick, with its lowest 50% of atoms held. In rev-vdW-DF2's tests of this slab with Cl, CO and an adatom, a finer k-mesh than the energies' moved an energy of adsorption by up to 0.02 eV (1.5%), a wider cell (where the site was the same) by 0.03 eV (1.7%), and more held layers by 0.04 eV (2.7%), where the percentages are of those energies' mean size.", "method": "Plane-wave PAW DFT in our DFT code. rev-vdW-DF2 made the structures and vibrations, from starts that learned potentials proposed, and r²SCAN+rVV10, optB88-vdW and RPBE are single points on those structures. optB88-vdW is close kin to rev-vdW-DF2, so their agreement shows little. RPBE has no dispersion, so it binds large fragments too weakly, to the slab and to each other. A star marks what is adsorbed. Energies are electronic, with no zero-point energy unless they say so. PET-MAD ran with D3 dispersion. The slab is Pt76, with its lowest 38 atoms held, in a cell of 1.29 nm² by 22.5 Å, with a dipole correction. Its k-mesh is 2×2 shifted for structures and 3×3 shifted for energies, which are extrapolated from a Gaussian smearing of 0.2 eV. Each energy had a search for lower electronic states. rev-vdW-DF2's also tested for a magnet, and the other methods have spin only where it found one. Each layer is the lowest that was found with every copy whole and touching the slab, and with no atom of the slab over about 1.8 Å from its site. It has to repeat with the cell, so an order that doesn't fit is missed. Copies may not come within bonding distance, of about 1.25 single bonds, except by metal, Si or B atoms, or as bare P. Nothing here tests a layer against breaking up, or against a compound of the film.", "known_errors": ["Against 9 binding energies of H, O and small molecules on Ru, Rh and Ir, derived from measurements, the mean absolute error was 0.33 eV (29% of the mean size) in rev-vdW-DF2, 0.49 (43%) in r²SCAN+rVV10, 0.33 (29%) in optB88-vdW and 0.29 (25%) in RPBE. In rev-vdW-DF2, all of them were too strong. RPBE's error is mostly that of NH₃ and two alkanes, which it binds too weakly or not at all. In rev-vdW-DF2, 7 differences between them of over 0.2 eV (0.61 on average) were 25% off, and 100% had the right sign. So rev-vdW-DF2 missed our pass mark (0.2 eV and 25%, with differences under 50% off and 85% right in sign). Trends between faces are barely tested. No measured case had a halogen, a precursor or a large ligand, or was on Mo or a compound.", "Against the 7 densest layers seen in vacuum on Ru and Rh, the mean absolute error was 0.10 of a layer (17% of the mean size) in rev-vdW-DF2, 0.14 (23%) in r²SCAN+rVV10, 0.10 (17%) in optB88-vdW and 0.08 (14%) in RPBE. Ours end where one more molecule binds by under 30 kT, partly at assumed temperatures, and Cl's and Br's were 56% and 31% too dense in rev-vdW-DF2, though slow sticking may limit the measured ones. Against 2 measured falls of binding with coverage on Ru, the mean absolute error was 0.18 eV (41% of the mean size) in rev-vdW-DF2, 0.15 (34%) in r²SCAN+rVV10, 0.18 (40%) in optB88-vdW and 0.07 (16%) in RPBE. So rev-vdW-DF2 met our pass mark (20% in the layers, and 0.2 eV and 50% in the falls). No measured case was of a large ligand, or on Mo or a compound.", "For 42 random fragments and faces, a search twice as long from another seed differed by 0.010 eV a copy on average over 216 counts (4% of their mean change with coverage), and 0.24 at worst, where no atom of the slab had moved by over 0.8 Å. Where one had, it was 0.037 eV a copy on average over 69 counts (11% of their mean change with coverage), and 0.23 at worst.", "In 54 random cases with no spin in the narrower cells, VASP's r²SCAN+rVV10 gave the changes in a copy's mean energy with coverage within 0.011 eV of this program's on average (2.4% of their mean size), and 0.05 eV at worst."], "search": "At each count the learned potential PET-MAD began 48 to 96 relaxations, of ordered and random arrangements and of changes to the lowest. Another learned potential also ranked the lowest, with short anneals. DFT relaxed up to 4 of each count, and a lower one may exist.", "reaction": "2 CH4(g) → CH3C* + 2.5 H2(g)", "how_to_read": "A further copy's energy is the mean for those added since the row before. Structures have z from the clean slab's highest atom, and leave out H. Distances between copies leave out H. Only the last listed copy vibrates, with everything else still, and it needn't be a typical one.", "clean_face_in_rev-vdW-DF2": {"sides_Å": [[12.19, 0.0], [-6.09, 10.55]], "repeats_of_its_smallest_cell": 19, "work_function_eV": 5.95, "highest_atoms_Å": "Pt -1.60 6.85 -2.30; Pt -1.92 9.63 -2.30; Pt 1.61 0.18 -2.30; Pt 1.29 2.96 -2.30; Pt 0.96 5.74 -2.30; Pt 0.64 8.51 -2.30; Pt 3.85 1.85 -2.30; Pt 3.53 4.63 -2.30; Pt 3.21 7.40 -2.30; Pt 2.89 10.18 -2.30; Pt 6.42 0.74 -2.30; Pt 6.10 3.52 -2.30; Pt 5.78 6.29 -2.30; Pt 5.45 9.07 -2.30; Pt 8.66 2.40 -2.30; Pt 8.34 5.18 -2.30; Pt -4.17 7.96 -2.30; Pt 11.23 1.29 -2.30; Pt -1.28 4.07 -2.30; Pt -3.20 6.67 0.00; Pt -3.52 9.45 0.00; Pt 0.01 0.00 0.00; Pt -0.31 2.78 0.00; Pt -0.63 5.56 0.00; Pt -0.96 8.34 0.00; Pt 2.25 1.67 0.00; Pt 1.93 4.45 0.00; Pt 1.61 7.23 0.00; Pt 1.29 10.01 0.00; Pt 4.82 0.56 0.00; Pt 4.50 3.34 0.00; Pt 4.18 6.12 0.00; Pt 3.86 8.89 0.00; Pt 7.06 2.23 0.00; Pt 6.74 5.01 0.00; Pt 6.42 7.78 0.00; Pt 9.63 1.12 0.00; Pt 9.31 3.89 0.00"}, "layers": [{"copies": 1, "per_nm²": 0.8, "each_further_copy_eV": {"rev-vdW-DF2": 0.78, "r²SCAN+rVV10": 0.79, "optB88-vdW": 0.83, "RPBE": 1.48, "range": "0.70 eV, 72% of their mean size (0.05 eV without RPBE)", "signs": "agree"}, "in_rev-vdW-DF2": {"copies_by_their_bonds": {"C to 3 Pt": 1}, "bonds_to_the_slab_Å": {"C–Pt": "2.00 to 2.01"}, "mean_bader_charge_e": -0.03, "work_function_eV": 5.48, "largest_move_of_a_slab_atom_Å": 0.14, "the_last_copy's_wavenumbers_cm-1": "150 156 159 399 456 459 956 957 1090 1326 1392 1392 2924 2996 2996", "structure_Å": "C -5.12 9.27 1.27; C -5.13 9.27 2.76"}}, {"copies": 4, "per_nm²": 3.1, "each_further_copy_eV": {"rev-vdW-DF2": 0.96, "r²SCAN+rVV10": 0.99, "optB88-vdW": 1.01, "RPBE": 1.67, "range": "0.71 eV, 61% of their mean size (0.05 eV without RPBE)", "signs": "agree"}, "mean_of_all_copies_eV": {"rev-vdW-DF2": 0.92, "r²SCAN+rVV10": 0.94, "optB88-vdW": 0.96, "RPBE": 1.63}, "in_rev-vdW-DF2": {"copies_by_their_bonds": {"C to 3 Pt": 4}, "bonds_to_the_slab_Å": {"C–Pt": "2.00 to 2.01"}, "to_the_nearest_other_copy_Å": "4.84 to 4.88", "mean_bader_charge_e": -0.07, "work_function_eV": 4.47, "largest_move_of_a_slab_atom_Å": 0.14, "the_last_copy's_wavenumbers_cm-1": "159 160 162 402 455 469 961 962 1094 1323 1395 1396 2918 2987 2988", "structure_Å": "C 0.04 7.04 1.28; C 0.03 7.05 2.77; C 5.14 4.84 1.28; C 5.13 4.83 2.77; C 3.21 0.36 1.27; C 3.21 0.35 2.76; C 10.25 2.58 1.27; C 10.24 2.57 2.76"}}, {"copies": 6, "per_nm²": 4.7, "each_further_copy_eV": {"rev-vdW-DF2": 1.3, "r²SCAN+rVV10": 1.39, "optB88-vdW": 1.35, "RPBE": 2.12, "range": "0.82 eV, 53% of their mean size (0.09 eV without RPBE)", "signs": "agree"}, "mean_of_all_copies_eV": {"rev-vdW-DF2": 1.05, "r²SCAN+rVV10": 1.09, "optB88-vdW": 1.09, "RPBE": 1.79}, "in_rev-vdW-DF2": {"copies_by_their_bonds": {"C to 3 Pt": 6}, "bonds_to_the_slab_Å": {"C–Pt": "2.00 to 2.01"}, "to_the_nearest_other_copy_Å": "4.26 to 4.27", "mean_bader_charge_e": -0.09, "work_function_eV": 4.0, "largest_move_of_a_slab_atom_Å": 0.14, "the_last_copy's_wavenumbers_cm-1": "158 170 180 403 452 468 956 962 1099 1318 1394 1398 2915 2980 2986", "structure_Å": "C 7.39 6.47 1.28; C 7.38 6.46 2.77; C 3.22 7.41 1.27; C 3.22 7.40 2.76; C 1.60 0.18 1.27; C 1.60 0.18 2.76; C 0.33 4.27 1.28; C 0.33 4.26 2.77; C -0.33 9.80 1.28; C -0.33 9.82 2.77; C 8.66 2.39 1.27; C 8.66 2.39 2.76"}}, {"copies": 8, "per_nm²": 6.2, "each_further_copy_eV": {"rev-vdW-DF2": 1.84, "r²SCAN+rVV10": 1.93, "optB88-vdW": 1.9, "RPBE": 2.76, "range": "0.92 eV, 44% of their mean size (0.09 eV without RPBE)", "signs": "agree"}, "mean_of_all_copies_eV": {"rev-vdW-DF2": 1.24, "r²SCAN+rVV10": 1.3, "optB88-vdW": 1.29, "RPBE": 2.03}, "in_rev-vdW-DF2": {"copies_by_their_bonds": {"C to 3 Pt": 8}, "bonds_to_the_slab_Å": {"C–Pt": "1.99 to 2.03"}, "to_the_nearest_other_copy_Å": "3.33 to 4.18", "mean_bader_charge_e": -0.11, "work_function_eV": 3.62, "largest_move_of_a_slab_atom_Å": 0.23, "the_last_copy's_wavenumbers_cm-1": "154 169 183 403 450 465 955 961 1103 1314 1394 1399 2913 2976 2977", "structure_Å": "C -5.08 9.34 1.31; C -5.04 9.42 2.80; C 5.89 6.19 1.36; C 5.99 6.10 2.85; C 1.33 2.87 1.36; C 1.39 2.79 2.85; C 5.46 1.99 1.28; C 5.49 1.99 2.77; C 2.83 10.04 1.32; C 2.78 9.95 2.81; C 2.54 5.96 1.34; C 2.49 6.03 2.83; C 10.18 2.62 1.35; C 10.08 2.71 2.83; C -1.61 6.85 1.27; C -1.63 6.86 2.76"}}, {"copies": 10, "per_nm²": 7.8, "each_further_copy_eV": {"rev-vdW-DF2": 2.35, "r²SCAN+rVV10": 2.42, "optB88-vdW": 2.42, "RPBE": 3.48, "range": "1.13 eV, 42% of their mean size (0.07 eV without RPBE)", "signs": "agree"}, "mean_of_all_copies_eV": {"rev-vdW-DF2": 1.46, "r²SCAN+rVV10": 1.52, "optB88-vdW": 1.52, "RPBE": 2.32}, "in_rev-vdW-DF2": {"copies_by_their_bonds": {"C to 3 Pt": 10}, "bonds_to_the_slab_Å": {"C–Pt": "1.99 to 2.06"}, "to_the_nearest_other_copy_Å": "2.97 to 3.30", "mean_bader_charge_e": -0.14, "work_function_eV": 3.35, "largest_move_of_a_slab_atom_Å": 0.28, "the_last_copy's_wavenumbers_cm-1": "197 213 278 403 478 483 958 967 1114 1315 1400 1403 2912 2970 2985", "structure_Å": "C 1.42 2.88 1.33; C 1.52 2.84 2.81; C 5.74 6.37 1.42; C 5.71 6.47 2.90; C 2.95 10.04 1.36; C 3.04 9.93 2.84; C -1.65 6.66 1.30; C -1.70 6.53 2.79; C -0.35 9.66 1.38; C -0.35 9.58 2.86; C 5.24 2.09 1.32; C 5.01 2.20 2.80; C 10.40 2.48 1.38; C 10.53 2.40 2.86; C -5.04 9.35 1.30; C -4.92 9.47 2.78; C 7.69 3.78 1.40; C 7.68 3.84 2.89; C 2.48 6.00 1.33; C 2.35 6.07 2.81"}}, {"copies": 11, "per_nm²": 8.6, "each_further_copy_eV": {"rev-vdW-DF2": 2.93, "r²SCAN+rVV10": 2.95, "optB88-vdW": 2.99, "RPBE": 4.21, "range": "1.28 eV, 39% of their mean size (0.06 eV without RPBE)", "signs": "agree"}, "mean_of_all_copies_eV": {"rev-vdW-DF2": 1.6, "r²SCAN+rVV10": 1.65, "optB88-vdW": 1.65, "RPBE": 2.49}, "in_rev-vdW-DF2": {"copies_by_their_bonds": {"C to 3 Pt": 11}, "bonds_to_the_slab_Å": {"C–Pt": "2.00 to 2.04"}, "to_the_nearest_other_copy_Å": "2.96 to 3.18", "mean_bader_charge_e": -0.15, "work_function_eV": 3.29, "largest_move_of_a_slab_atom_Å": 0.63, "the_last_copy's_wavenumbers_cm-1": "247 257 370 403 500 534 970 982 1110 1322 1407 1420 2935 2994 3000", "structure_Å": "C 5.10 4.84 1.34; C 5.08 4.85 2.82; C -0.02 6.92 1.37; C 0.01 6.84 2.85; C -0.27 9.87 1.32; C -0.16 9.96 2.81; C -4.97 9.09 1.33; C -4.75 8.86 2.80; C 8.24 5.45 1.43; C 8.17 5.70 2.90; C 8.37 2.27 1.41; C 8.06 2.13 2.86; C 3.89 1.87 1.34; C 3.97 1.88 2.83; C 0.74 1.62 1.41; C 0.91 1.77 2.87; C -1.18 4.04 1.48; C -1.08 4.01 2.97; C 3.17 7.39 1.37; C 3.17 7.35 2.86; C 4.30 10.35 1.43; C 4.14 10.36 2.91"}}, {"copies": 12, "per_nm²": 9.3, "each_further_copy_eV": {"rev-vdW-DF2": 3.36, "r²SCAN+rVV10": 3.35, "optB88-vdW": 3.44, "RPBE": 4.76, "range": "1.41 eV, 38% of their mean size (0.09 eV without RPBE)", "signs": "agree"}, "mean_of_all_copies_eV": {"rev-vdW-DF2": 1.74, "r²SCAN+rVV10": 1.8, "optB88-vdW": 1.8, "RPBE": 2.68}, "in_rev-vdW-DF2": {"copies_by_their_bonds": {"C to 3 Pt": 12}, "bonds_to_the_slab_Å": {"C–Pt": "1.98 to 2.07"}, "to_the_nearest_other_copy_Å": "2.83 to 3.06", "mean_bader_charge_e": -0.17, "work_function_eV": 3.21, "largest_move_of_a_slab_atom_Å": 0.71, "the_last_copy's_wavenumbers_cm-1": "214 306 365 383 480 527 956 972 1101 1318 1401 1422 2926 2998 3063", "structure_Å": "C -1.00 3.92 1.44; C -0.74 3.75 2.89; C 8.74 2.14 1.47; C 8.83 1.89 2.94; C 2.73 2.92 1.31; C 2.50 2.57 2.74; C 4.88 7.74 1.43; C 4.91 7.87 2.92; C 2.20 8.95 1.32; C 2.15 9.24 2.78; C -1.95 9.58 1.34; C -2.04 9.53 2.82; C 2.50 5.83 1.47; C 2.43 5.70 2.96; C 8.35 5.47 1.43; C 8.37 5.87 2.86; C -0.20 6.98 1.38; C -0.36 6.97 2.86; C 5.32 4.75 1.46; C 5.56 4.66 2.93; C 5.62 1.81 1.39; C 5.73 1.59 2.86; C -5.12 9.53 1.29; C -5.14 9.88 2.74"}}, {"copies": 13, "per_nm²": 10.1, "each_further_copy_eV": {"rev-vdW-DF2": 3.62, "r²SCAN+rVV10": 3.71, "optB88-vdW": 3.73, "RPBE": 4.98, "range": "1.36 eV, 34% of their mean size (0.11 eV without RPBE)", "signs": "agree"}, "mean_of_all_copies_eV": {"rev-vdW-DF2": 1.89, "r²SCAN+rVV10": 1.94, "optB88-vdW": 1.95, "RPBE": 2.86}, "in_rev-vdW-DF2": {"copies_by_their_bonds": {"C to 3 Pt": 13}, "bonds_to_the_slab_Å": {"C–Pt": "1.98 to 2.04"}, "to_the_nearest_other_copy_Å": "2.82 to 3.05", "mean_bader_charge_e": -0.17, "work_function_eV": 3.09, "largest_move_of_a_slab_atom_Å": 0.78, "the_last_copy's_wavenumbers_cm-1": "320 352 395 470 498 539 960 967 1119 1323 1433 1448 2991 3048 3127", "structure_Å": "C -1.11 4.16 1.58; C -1.02 4.26 3.07; C 8.56 2.27 1.58; C 8.46 2.12 3.06; C 2.70 2.92 1.29; C 2.42 2.61 2.72; C 4.84 7.70 1.36; C 4.81 7.84 2.84; C 2.21 8.97 1.29; C 2.15 9.33 2.74; C -1.92 9.61 1.29; C -1.91 9.60 2.77; C 2.46 5.82 1.43; C 2.38 5.66 2.92; C 8.29 5.52 1.42; C 8.26 5.96 2.84; C -0.19 7.06 1.37; C -0.30 7.15 2.85; C 5.28 4.75 1.42; C 5.49 4.69 2.90; C 5.56 1.83 1.36; C 5.57 1.65 2.83; C 11.37 1.19 1.43; C 11.51 1.07 2.90; C -5.02 9.30 1.30; C -4.84 9.35 2.77"}}, {"copies": 14, "per_nm²": 10.9, "each_further_copy_eV": {"rev-vdW-DF2": 3.95, "r²SCAN+rVV10": 3.88, "optB88-vdW": 4.13, "RPBE": 5.42, "range": "1.54 eV, 35% of their mean size (0.25 eV without RPBE)", "signs": "agree"}, "mean_of_all_copies_eV": {"rev-vdW-DF2": 2.04, "r²SCAN+rVV10": 2.08, "optB88-vdW": 2.11, "RPBE": 3.04}, "in_rev-vdW-DF2": {"copies_by_their_bonds": {"C to 3 Pt": 14}, "bonds_to_the_slab_Å": {"C–Pt": "1.99 to 2.04"}, "to_the_nearest_other_copy_Å": "2.90 to 2.95", "mean_bader_charge_e": -0.18, "work_function_eV": 2.99, "largest_move_of_a_slab_atom_Å": 0.69, "the_last_copy's_wavenumbers_cm-1": "340 342 391 421 580 581 988 989 1097 1331 1431 1432 3006 3064 3065", "structure_Å": "C 0.50 1.22 1.27; C 0.28 0.76 2.65; C -4.27 8.12 1.53; C -4.39 8.15 3.01; C 2.41 6.18 1.27; C 2.12 6.60 2.66; C 0.19 4.28 1.45; C 0.10 4.24 2.94; C -1.42 6.85 1.53; C -1.33 6.94 3.01; C 4.88 7.84 1.35; C 4.91 8.05 2.82; C 8.25 5.02 1.53; C 8.28 4.90 3.01; C 2.89 10.19 1.30; C 2.89 10.18 2.79; C 10.02 2.53 1.35; C 9.82 2.45 2.82; C 5.22 4.92 1.45; C 5.23 5.01 2.94; C -0.14 9.63 1.35; C 0.02 9.49 2.82; C 3.26 0.25 1.45; C 3.33 0.19 2.94; C 5.75 2.04 1.27; C 6.26 2.08 2.66; C 2.89 3.15 1.49; C 2.89 3.15 2.98"}}, {"copies": 19, "per_nm²": 14.8, "each_further_copy_eV": {"rev-vdW-DF2": 8.42, "r²SCAN+rVV10": 8.46, "optB88-vdW": 8.8, "RPBE": 10.08, "range": "1.66 eV, 19% of their mean size (0.38 eV without RPBE)", "signs": "agree"}, "mean_of_all_copies_eV": {"rev-vdW-DF2": 3.72, "r²SCAN+rVV10": 3.76, "optB88-vdW": 3.87, "RPBE": 4.89}, "in_rev-vdW-DF2": {"copies_by_their_bonds": {"C to 3 Pt": 19}, "bonds_to_the_slab_Å": {"C–Pt": "1.99 to 2.00"}, "to_the_nearest_other_copy_Å": "2.80", "mean_bader_charge_e": -0.2, "work_function_eV": 2.05, "largest_move_of_a_slab_atom_Å": 0.13, "the_last_copy's_wavenumbers_cm-1": "362 555 566 610 621 735 946 964 1117 1334 1550 1580 3128 3324 3347", "structure_Å": "C 7.08 9.27 1.30; C 6.94 9.17 2.76; C 4.52 10.38 1.30; C 4.37 10.28 2.76; C 5.16 4.82 1.30; C 5.01 4.72 2.76; C 2.59 5.93 1.30; C 2.45 5.84 2.76; C 2.27 8.71 1.30; C 2.13 8.61 2.76; C -2.54 8.15 1.30; C -2.68 8.06 2.76; C 0.67 1.49 1.30; C 0.52 1.39 2.76; C 7.72 3.71 1.30; C 7.58 3.61 2.76; C 8.04 0.93 1.30; C 7.90 0.84 2.76; C 2.91 3.16 1.30; C 2.77 3.06 2.76; C 0.03 7.04 1.30; C -0.12 6.95 2.76; C 10.29 2.60 1.30; C 10.15 2.50 2.76; C 5.48 2.04 1.30; C 5.33 1.95 2.76; C 0.35 4.27 1.30; C 0.20 4.17 2.76; C 3.23 0.38 1.30; C 3.09 0.28 2.76; C -2.22 5.38 1.30; C -2.36 5.28 2.76; C -0.29 9.82 1.30; C -0.44 9.72 2.76; C 4.84 7.60 1.30; C 4.69 7.50 2.76; C 7.40 6.49 1.30; C 7.26 6.39 2.76"}}], "denser_layers": "The search stopped once further copies bound over 3.5 eV more weakly than a lone one on PET-MAD. Beyond 14 in the cell further copies bind over 3.5 eV more weakly than a lone one in rev-vdW-DF2, so those rows are forced packings. A real layer may saturate well before that.", "whether_the_methods_agree_on_further_copies": {"margin_eV": 0.05, "on_each_member's_sign": {"agree": 10, "disagree": 0}, "on_each_pair's_order": {"agree": 45, "disagree": 0}}, "run_times": ["a search for a fragment's layers with the learned potential PET-MAD (171 atoms): 3,965 s on 16 vCPUs (AMD EPYC).", "anneals by molecular dynamics, and relaxations with a learned potential, and not DFT, 10 runs (81 to 171 atoms): 87 to 128 s each on one shared H100.", "relaxations with a learned potential, and not DFT, 10 runs (81 to 171 atoms): 1 to 2 s each on one shared H100.", "rev-vdW-DF2 relaxation of a slab in our DFT code, 36 runs (76 to 171 atoms): 58 to 561 s each on 16 vCPUs (AMD EPYC, Intel Xeon).", "rev-vdW-DF2 single point on a slab in our DFT code, with a search for lower electronic states, 12 runs (76 to 171 atoms): 46 to 1,933 s each on 16 vCPUs (AMD EPYC, Intel Xeon).", "r²SCAN+rVV10 single point on a slab in our DFT code, with a search for lower electronic states, 11 runs (76 to 171 atoms): 172 to 835 s each on 16 vCPUs (AMD EPYC, Intel Xeon).", "optB88-vdW single point on a slab in our DFT code, with a search for lower electronic states, 11 runs (76 to 171 atoms): 70 to 429 s each on 16 vCPUs (AMD EPYC, Intel Xeon).", "RPBE single point on a slab in our DFT code, with a search for lower electronic states, 11 runs (76 to 171 atoms): 51 to 163 s each on 16 vCPUs (AMD EPYC, Intel Xeon).", "rev-vdW-DF2 force constants of an adsorbate by finite differences in our DFT code, 10 runs (81 to 171 atoms): 493 to 2,360 s each on 16 vCPUs (AMD EPYC, Intel Xeon)."]}